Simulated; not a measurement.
{"formula": "ScIn(AsO4)2", "space_group": "I-4m2", "property": "surface energy and band edges", "of": {"face": "(1 1 0)", "terminations": ["2 O, with ScAs at 0.88 Å beneath it as cut", "2 O, with InAs at 0.90 Å beneath it as cut"]}, "method": {"name": "r²SCAN on a slab, with HSE06 for the band edges that are marked so", "program": "dft", "known_error": "In our tests on ten faces, ionisation energies were on average 0.4 eV off in HSE06 and 0.8 in r²SCAN, and up to 1.1 and 1.7 too low (MgO), and seven faces' affinities 0.3 and 0.4 eV off on average, and up to 0.9 and 1.2; the surface energy is untested."}, "notes": ["The band edges are the crystal's own, and leave out the face's states in the gap, which either side may hold.", "The cut breaks 6.8 In–O (2.19 Å) and 6.8 Sc–O (2.16 Å) bonds per nm², for the two new faces together.", "The slab's two sides differ, so its energy and stress are their means, and any pair of numbers is in the order of the terminations.", "The slab is bare and stoichiometric. A learned potential (PET-OMat) chose its cut and starting positions, from which r²SCAN relaxed it, with its middle held. A reconstruction may have been missed.", "The remaining notes are on the crystal's structure and ground state.", "The gap in r²SCAN is typically 20 to 30% too narrow, by our tests."], "structure": {"cell": {"a": 6.783, "c": 6.158}, "sites": [["Sc", "2a", 0, 0, 0], ["In", "2c", 0, 0.5, 0.25], ["As", "2b", 0, 0, 0.5], ["As", "2d", 0, 0.5, 0.75], ["O", "8i", 0.1831, 0, 0.6855], ["O", "8i", 0.3123, 0, 0.0701]], "relaxed_in": "r²SCAN", "starting_structure": "a calculated one from the Alexandria database", "slab": {"atoms": 60, "thickness_A": 24.0, "surface_cell": {"a": 5.7, "b": 5.7, "gamma": 114.6}}}, "values": {"mean_surface_energy_J_per_m2": 0.9, "ionisation_energy_eV": [8.69, 8.47], "electron_affinity_eV": [5.01, 4.79], "ionisation_energy_hse06_eV": [9.58, 9.35], "electron_affinity_hse06_eV": [4.72, 4.49], "filled_surface_states_above_valence_top_eV": 0.46, "empty_surface_states_below_conduction_bottom_eV": 0.18, "mean_tensile_surface_stress_averaged_over_directions_N_per_m": 2.5, "outer_atoms_move_out_from_slab_middle_A": [{"O": 0.07}, {"O": 0.08}]}, "ground_state": {"method": "r²SCAN", "program": "dft", "energy_above_hull_meV_per_atom": 15, "magnetic_order": "none"}, "run_times": {"this_property": ["The learned potential PET-OMat, first guess at the structure, which DFT may not use (12 atoms): 10 s on 4 vCPUs (AMD EPYC).", "The learned potential PET-OMat, screening and relaxations of candidate slabs, 3 runs (at most 128 atoms): from 3.1 min (1 face) to 9.5 min (13 faces) on 16 vCPUs (AMD EPYC), summing to 16 min.", "r²SCAN relaxation in a fixed cell, 6 runs (9 k-points, cell with vacuum): from 17 s (36 atoms, 6 steps) to 24 s (60 atoms, 6 steps) on 16 vCPUs, summing to 2.1 min.", "r²SCAN single point, 7 runs: from 7 s (12 atoms, 96 k-points) to 42 s (48 atoms, 12 k-points, cell with vacuum) on 4 vCPUs (AMD EPYC), summing to 2.4 min.", "r²SCAN single point, 7 runs (cell with vacuum): from 12 s (36 atoms, 16 k-points) to 28 s (72 atoms, 12 k-points) on 16 vCPUs, summing to 2.3 min.", "r²SCAN single point with band energies, 3 runs (cell with vacuum): from 49 s (60 atoms, 16 k-points, bands at 24 k-points) to 69 s (72 atoms, 12 k-points, bands at 16 k-points) on 16 vCPUs (AMD EPYC), summing to 2.9 min.", "r²SCAN single point with band energies, 2 runs (12 atoms, bands at 1 k-point): 4 s (32 k-points) and 4 s (45 k-points) on 4 vCPUs (AMD EPYC).", "HSE06 single point with band energies (12 atoms, 32 k-points, bands at 1 k-point): 12 s on 16 vCPUs (AMD EPYC).", "HSE06 single point, 3 runs (cell with vacuum): from 28 s (48 atoms, 4 k-points) to 48 s (36 atoms, 9 k-points) on 16 vCPUs (AMD EPYC), summing to 2.0 min.", "Together these used 7.1 vCPU-hours.", "These runs were for 3 cuts of its faces together."]}}